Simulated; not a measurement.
{"formula": "MgTe2O5", "space_group": "Pbcn", "property": "point defect", "of": {"defect": "Mg on Te's site"}, "method": {"name": "HSE06 supercell at one k-point, with the atoms held where r²SCAN left them after a search in PBEsol, and corrected for its size", "program": "VASP 6.6.1, with our DFT code for the band gap and the permittivities, and pydefect 0.10.1 for the correction", "known_error": "This sort of defect wasn't checked systematically, but donors' levels deeper than 0.1 eV were 0.3 eV from measured ones on average, and anion vacancies' 0.5 eV; it binds localised holes less deeply than our study in r²SCAN, by up to 2 eV in the widest gaps."}, "notes": ["Charges from +2 to −2 were calculated, in a supercell of 128 atoms whose images lie 12.9 Å apart. There, at one mean-value k-point, away from Γ, VASP relaxed 16 defect structures with PBEsol, and then, with r²SCAN, the best at each charge that the defect held. A relaxation stops, often at its first step in the second functional, once it is predicted to gain under 4 meV more in the first or 8 meV in the second, and that gain is counted. One that runs out of steps may have up to 50 meV left. The size correction (after Kumagai and Oba) uses a static permittivity of 8 to 21 by axis.", "Only the nearest neighbours are listed, so longer bonds may be left out.", "The remaining notes are on the crystal's structure and ground state.", "The gap in r²SCAN is typically 20 to 30% too narrow, by our tests."], "caution": "Some of these results are doubtful; see the notes after them.", "structure": {"cell": {"a": 7.291, "b": 10.697, "c": 5.988}, "sites": [["Mg", "4c", 0, 0.0574, 0.25], ["Te", "8d", 0.1347, 0.3455, 0.009], ["O", "4c", 0, 0.4372, 0.25], ["O", "8d", 0.1485, 0.066, 0.5504], ["O", "8d", 0.1897, 0.2051, 0.1832]], "relaxed_in": "r²SCAN", "starting_structure": "a measured one from the Crystallography Open Database"}, "values": {"host_band_gap_eV": 3.37, "stable_charges": [0, -1, -2], "further_charges_may_be_stable": true, "transition_levels": [{"charges": "0/-1", "above_valence_band_eV": null, "below_conduction_band_eV": null}, {"charges": "-1/-2", "above_valence_band_eV": 0.74, "below_conduction_band_eV": 2.63}]}, "ground_state": {"method": "r²SCAN", "program": "our DFT code", "energy_above_hull_meV_per_atom": 10, "magnetic_order": "none"}, "notes_on_the_results": {"notes": ["VASP then ran HSE06 on two of the defect's structures and on the perfect cell, with the atoms held. Those are the states that were stable in r²SCAN or might become so, and the hybrid hasn't tested any other charge. The valence-band top is the perfect cell's highest level, moved by r²SCAN's step from its k-point to the true top, and the gap of 3.4 eV is HSE06's by our DFT code. These values leave out spin–orbit coupling, which narrows the ground state's gap by 0.05 eV.", "As the Fermi level rises through the gap, the defect's charge goes from 0 to −1, then −2. (0/−1) isn't settled: at a charge of 0, a further hole may well be held like the one before it, but this method can't show by how much. (−1/−2) lies 0.74 eV above the valence-band top and 2.63 eV below the conduction-band bottom. It isn't known whether the defect can turn positive.", "Counting from the valence-band top, the study from r²SCAN's energies, in the same gap, has (0/−1) not settled; (−1/−2) at 1.47 eV. That study's energy at a charge of −1 isn't plain r²SCAN's, whose self-interaction tends to spread a carrier. The trapped hole's energy is taken from its orbital, as calculated in the same structure without that carrier.", "At a charge of −2, it has 4 O at 1.85 to 2.11 Å, where Te had 3 O at 1.86 to 2.00 Å, and lies 0.3 Å off the site. At a charge of −1, with one unpaired electron and 90% of the atoms' spin on one O, it has 4 O at 1.94 to 2.05 Å, where Te had 3 O at 1.86 to 2.00 Å.", "With self-interaction taken out, the study in r²SCAN traps a hole 1.47 eV from the valence-band top, at a charge of −1. Methods can differ by half an eV or more on such a carrier, even on one structure.", "HSE06 often makes so wide a gap too narrow, by a few tenths of an eV or, in the widest, by over 2 eV, so levels may lie further from one edge or both than is given, and one just inside the true gap may be missed."]}, "run_times": {"this_property": ["Our DFT code, r²SCAN single point (32 atoms, 24 k-points): 17 s on 4 vCPUs (AMD EPYC).", "Our DFT code, HSE06 single point with band energies (32 atoms, 24 k-points, bands at 1 k-point): 3.0 min on 16 vCPUs (AMD EPYC).", "Our DFT code, r²SCAN single point with band energies (32 atoms, 54 k-points, bands at 4 k-points): 11 s on 16 vCPUs (AMD EPYC).", "Our DFT code, r²SCAN DFPT Γ-point phonons, permittivity and Born charges with their ground state (32 atoms, 36 k-points, further k-points of its own for the field's response): 3.0 min on 16 vCPUs (Intel Xeon).", "pydefect, finite-size charge corrections, 24 runs: 2 to 4 s each on 4 vCPUs, summing to 70 s.", "Its runs, timed or not, include those on the perfect crystal, and the semilocal search for the defect's structures."]}}